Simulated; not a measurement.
{"formula": "Mn5Si3O12", "space_group": "Ia-3d", "property": "formation and cohesive energy", "units": {"formation energy": "eV per atom", "cohesive energy": "eV per atom"}, "notes": ["The measured volume is a single paper's, mostly at room temperature, and other papers' can differ from it by 1 or 2%.", "These energies are for 0 K, without zero-point motion, and without spin–orbit coupling unless their method names it.", "The starting structure is a measured one from the Crystallography Open Database, with 80 atoms in the primitive cell.", "The ground states with a U are in r²SCAN+U (U = 1.7 eV on Mn) and PBE+U (U = 3.9 eV on Mn).", "Each ground state has the lowest of a few collinear magnetic orders, which needn't be the real crystal's.", "A method without structure_from relaxed the crystal itself. Its time sums all of its runs on this crystal, with any search of magnetic orders. A method with structure_from starts from that ground state, whose runs its time leaves out, and so does one with relaxed_again_from, which then relaxes the crystal by its own method. Runs on elements and free atoms, which many crystals share, are mostly left out too. Machines differ, so like runs' times can differ severalfold. K-points are counted before symmetry."], "caution": "Some of these results are doubtful; see the notes after them.", "calculated": {"the local density approximation": [{"method": "LDA", "program": "our DFT code", "notes": ["Its PAW files were made for PBE, and in tests two programs' LDA formation energies typically differed by 0.01 eV per atom, and by 0.02 in oxides."], "values": {"formation energy": -2.162}, "volume_above_measured_percent": -4.3, "magnetic_order": "ferrimagnetic", "vCPU_hours": 36, "longest_run": "Our DFT code, LDA relaxation (80 atoms, 4×4×4 k-mesh, spin-polarised, 15 steps): 15 min on 16 vCPUs (AMD EPYC)", "notes_on_the_results": {"notes": ["Its relaxed structure has space group C2/c, to within 0.1 Å."]}}], "GGAs": [{"method": "BLYP", "program": "our DFT code", "values": {"formation energy": -2.09}, "volume_above_measured_percent": 6.6, "magnetic_order": "antiferromagnetic", "vCPU_hours": 33, "longest_run": "Our DFT code, BLYP relaxation (80 atoms, 4×4×4 k-mesh, spin-polarised, 12 steps): 8.8 min on 16 vCPUs (Intel Xeon)", "notes_on_the_results": {"notes": ["Its relaxed structure has space group Iba2."]}}, {"method": "PBE", "program": "our DFT code", "values": {"formation energy": -1.988}, "volume_above_measured_percent": 3.5, "magnetic_order": "antiferromagnetic", "vCPU_hours": 33, "longest_run": "Our DFT code, PBE relaxation (80 atoms, 4×4×4 k-mesh, spin-polarised, 13 steps): 13 min on 16 vCPUs (Intel Xeon)", "notes_on_the_results": {"notes": ["Its relaxed structure has space group I4_1/acd, to within 0.1 Å."]}}, {"method": "PBEsol", "program": "our DFT code", "values": {"formation energy": -2.011}, "volume_above_measured_percent": -0.9, "magnetic_order": "antiferromagnetic, undecided", "vCPU_hours": 30, "longest_run": "Our DFT code, PBEsol single point (80 atoms, 3×3×3 k-mesh, spin-polarised, light settings): 8.2 min on 16 vCPUs (Intel Xeon)"}, {"method": "revPBE", "program": "our DFT code", "values": {"formation energy": -1.886}, "volume_above_measured_percent": 6.2, "magnetic_order": "ferrimagnetic, undecided", "vCPU_hours": 31, "longest_run": "Our DFT code, revPBE relaxation (80 atoms, 4×4×4 k-mesh, spin-polarised, 13 steps): 11 min on 16 vCPUs (Intel Xeon)"}, {"method": "RPBE", "program": "our DFT code", "values": {"formation energy": -1.89}, "volume_above_measured_percent": 7.1, "magnetic_order": "ferrimagnetic, undecided", "vCPU_hours": 34, "longest_run": "Our DFT code, RPBE relaxation (80 atoms, 4×4×4 k-mesh, spin-polarised, 13 steps): 15 min on 16 vCPUs (Intel Xeon)"}], "GGAs with dispersion forces": [{"method": "BEEF-vdW", "program": "VASP 6.6.1", "values": {"formation energy": -2.101}, "volume_above_measured_percent": 4.4, "magnetic_order": "ferrimagnetic, undecided"}, {"method": "PBE+D3", "program": "our DFT code", "caution": "Some of these results are doubtful; see the notes after them.", "values": {"formation energy": -2.075}, "volume_above_measured_percent": 0.8, "magnetic_order": "antiferromagnetic, undecided", "vCPU_hours": 31, "longest_run": "Our DFT code, PBE+D3 relaxation (80 atoms, 4×4×4 k-mesh, spin-polarised, 12 steps): 7.3 min on 16 vCPUs (AMD EPYC)"}, {"method": "rev-vdW-DF2", "program": "VASP 6.6.1", "notes": ["The ground state's runs didn't search the filling of the open d or f shell, so a state of lower energy, perhaps with a gap, may have been missed."], "values": {"formation energy": -2.126}, "volume_above_measured_percent": 0.6, "magnetic_order": "ferrimagnetic, undecided"}, {"method": "revPBE+D3", "program": "our DFT code", "caution": "Some of these results are doubtful; see the notes after them.", "values": {"formation energy": -2.04}, "volume_above_measured_percent": 0.9, "magnetic_order": "antiferromagnetic, undecided", "vCPU_hours": 32, "longest_run": "Our DFT code, revPBE+D3 single point with band energies (80 atoms, 4×4×4 k-mesh, bands at 40 k-points, spin-polarised): 8.3 min on 16 vCPUs (Intel Xeon)"}, {"method": "rVV10", "program": "VASP 6.6.1", "values": {"formation energy": -2.143}, "volume_above_measured_percent": 3.6, "magnetic_order": "ferrimagnetic, undecided"}, {"method": "vdW-DF-cx", "program": "VASP 6.6.1", "notes": ["The ground state's runs didn't search the filling of the open d or f shell, so a state of lower energy, perhaps with a gap, may have been missed."], "values": {"formation energy": -2.089}, "volume_above_measured_percent": -0.4, "magnetic_order": "ferrimagnetic, undecided", "notes_on_the_results": {"notes": ["Its formation energy is from antiferromagnetic fcc Mn (space group Fm-3m, not its usual form), Si (space group Fd-3m) and O₂ molecules."]}}, {"method": "vdW-DF2", "program": "VASP 6.6.1", "values": {"formation energy": -2.261}, "volume_above_measured_percent": 7.8, "magnetic_order": "ferrimagnetic, undecided"}, {"method": "vdW-DF3-opt2", "program": "VASP 6.6.1", "notes": ["The ground state's runs didn't search the filling of the open d or f shell, so a state of lower energy, perhaps with a gap, may have been missed."], "values": {"formation energy": -2.151}, "volume_above_measured_percent": 0.1, "magnetic_order": "ferrimagnetic, undecided", "notes_on_the_results": {"notes": ["Its formation energy is from antiferromagnetic fcc Mn (space group Fm-3m, not its usual form), Si (space group Fd-3m) and O₂ molecules."]}}], "meta-GGAs": [{"method": "LAK", "program": "VASP 6.6.1", "values": {"formation energy": -2.495}, "volume_above_measured_percent": 2.5, "magnetic_order": "ferromagnetic, undecided"}, {"method": "r²SCAN", "program": "our DFT code", "values": {"formation energy": -2.434, "cohesive energy": 5.65}, "volume_above_measured_percent": 0.5, "magnetic_order": "ferromagnetic, undecided", "vCPU_hours": 69, "longest_run": "Our DFT code, r²SCAN single point (80 atoms, 3×3×3 k-mesh, spin-polarised, light settings): 13 min on 16 vCPUs (AMD EPYC)", "notes_on_the_results": {"notes": ["Its formation energy is from antiferromagnetic δ-Mn (space group Im-3m, lower in r²SCAN than its usual form), Si (space group Fd-3m) and O₂ molecules."]}}, {"method": "r²SCAN+D3", "program": "our DFT code", "caution": "Some of these results are doubtful; see the notes after them.", "values": {"formation energy": -2.481}, "volume_above_measured_percent": -0.8, "magnetic_order": "ferrimagnetic", "vCPU_hours": 65, "longest_run": "Our DFT code, r²SCAN+D3 relaxation (160 atoms, 16 k-points, spin-polarised, 11 steps): 25 min on 16 vCPUs (AMD EPYC)"}, {"method": "r²SCAN+D4", "program": "our DFT code", "values": {"formation energy": -2.495}, "volume_above_measured_percent": -0.6, "magnetic_order": "ferromagnetic, undecided", "vCPU_hours": 66, "longest_run": "Our DFT code, r²SCAN+D4 relaxation (160 atoms, 16 k-points, spin-polarised, 12 steps): 20 min on 16 vCPUs (AMD EPYC)"}, {"method": "r²SCAN+rVV10", "program": "our DFT code", "values": {"formation energy": -2.485, "cohesive energy": 5.78}, "volume_above_measured_percent": -0.8, "magnetic_order": "ferromagnetic, undecided", "vCPU_hours": 56, "longest_run": "Our DFT code, r²SCAN+rVV10 relaxation (160 atoms, 16 k-points, spin-polarised, 12 steps): 19 min on 16 vCPUs (AMD EPYC)", "notes_on_the_results": {"notes": ["Its formation energy is from antiferromagnetic δ-Mn (space group Im-3m, lower in r²SCAN+rVV10 than its usual form), Si (space group Fd-3m) and O₂ molecules."]}}, {"method": "SCAN", "program": "VASP 6.6.1", "values": {"formation energy": -2.426}, "volume_above_measured_percent": -0.2, "magnetic_order": "ferrimagnetic, undecided"}], "functionals with a Hubbard U": [{"method": "PBE+U", "program": "our DFT code", "is_fitted_to_such_measurements": true, "notes": ["The reference energies of O₂, F₂, Cl₂ and each metal with a U, and most values of U, were fitted to measured formation enthalpies, which may have included this crystal's."], "values": {"formation energy": -2.484}, "volume_above_measured_percent": 5.1, "magnetic_order": "antiferromagnetic", "vCPU_hours": 20, "longest_run": "Our DFT code, PBE+U search for the lowest filling of the orbitals (80 atoms, 2×2×2 k-mesh, spin-polarised, light settings): 9.7 min on 32 vCPUs (AMD EPYC)"}, {"method": "r²SCAN+U", "program": "our DFT code", "is_fitted_to_such_measurements": true, "notes": ["The reference energies of O₂, F₂, Cl₂ and each metal with a U, and most values of U, were fitted to measured formation enthalpies, which may have included this crystal's."], "values": {"formation energy": -2.509}, "volume_above_measured_percent": 1.0, "magnetic_order": "ferromagnetic, undecided", "vCPU_hours": 26, "longest_run": "Our DFT code, r²SCAN+U search for the lowest filling of the orbitals (80 atoms, 2×2×2 k-mesh, spin-polarised, light settings): 19 min on 32 vCPUs (Intel Xeon)"}], "hybrid functionals": [{"method": "B3LYP", "program": "our DFT code", "values": {"formation energy": -2.458}, "volume_above_measured_percent": 3.4, "magnetic_order": "ferromagnetic, undecided", "vCPU_hours": 105, "longest_run": "Our DFT code, B3LYP single point (80 atoms, 8 k-points, spin-polarised): 20 min on 32 vCPUs (AMD EPYC)"}, {"method": "HSE06", "program": "our DFT code", "values": {"formation energy": -2.356}, "volume_above_measured_percent": 0.7, "magnetic_order": "ferromagnetic, undecided", "vCPU_hours": 106, "longest_run": "Our DFT code, HSE06 single point (80 atoms, 8 k-points, spin-polarised): 31 min on 32 vCPUs (AMD EPYC)"}, {"method": "HSEsol", "program": "our DFT code", "values": {"formation energy": -2.445}, "volume_above_measured_percent": -1.9, "magnetic_order": "ferromagnetic, undecided", "vCPU_hours": 226, "longest_run": "Our DFT code, HSEsol relaxation (80 atoms, 8 k-points, spin-polarised, 6 steps): 1.8 h on 32 vCPUs (Intel Xeon)"}, {"method": "PBE0", "program": "our DFT code", "values": {"formation energy": -2.37}, "volume_above_measured_percent": 0.6, "magnetic_order": "ferromagnetic, undecided", "vCPU_hours": 108, "longest_run": "Our DFT code, PBE0 single point (80 atoms, 8 k-points, spin-polarised): 25 min on 32 vCPUs (Intel Xeon)"}, {"method": "r²SCAN0", "program": "our DFT code", "values": {"formation energy": -2.572}, "volume_above_measured_percent": -1.1, "magnetic_order": "ferromagnetic, undecided", "vCPU_hours": 119, "longest_run": "Our DFT code, r²SCAN0 relaxation (80 atoms, 8 k-points, spin-polarised, 8 steps): 32 min on 32 vCPUs (Intel Xeon)"}, {"method": "r²SCANh", "program": "our DFT code", "values": {"formation energy": -2.505}, "volume_above_measured_percent": -0.2, "magnetic_order": "ferromagnetic, undecided", "vCPU_hours": 117, "longest_run": "Our DFT code, r²SCANh single point (80 atoms, 8 k-points, spin-polarised): 39 min on 32 vCPUs (Intel Xeon)"}]}, "without_a_value": [{"methods": ["AM05 in VASP"], "why": "It ran, and gave no value of this that we count. Its report says: Elemental O couldn't be calculated in AM05, so there is no formation energy."}, {"methods": ["optB86b-vdW in VASP", "optB88-vdW in VASP", "revTPSS in VASP"], "why": "It gave no result. It was stopped before it finished."}, {"methods": ["OFR2 in VASP"], "why": "Our set-up doesn't run it."}], "notes_on_the_results": {"notes_on_several_methods": [{"methods": ["BLYP", "PBE", "PBEsol", "revPBE", "RPBE", "BEEF-vdW"], "note": "Its formation energy is from α-Mn (space group I-43m, taken as ferrimagnetic, unlike the real metal), Si (space group Fd-3m) and O₂ molecules."}, {"methods": ["PBEsol", "PBE+D3", "revPBE+D3", "r²SCAN+D3", "r²SCAN+D4", "r²SCAN+rVV10", "PBE+U", "r²SCAN+U", "HSE06+D3"], "note": "Its relaxed structure has space group I4_1/a."}, {"methods": ["revPBE", "RPBE", "BEEF-vdW", "rVV10", "vdW-DF2", "LAK", "SCAN"], "note": "Its relaxed structure has space group I4_1/acd."}, {"methods": ["PBE+D3", "rev-vdW-DF2", "revPBE+D3", "rVV10", "vdW-DF2"], "note": "Its formation energy is from antiferromagnetic γ-Mn (space group I4/mmm, not its usual form), Si (space group Fd-3m) and O₂ molecules."}, {"methods": ["PBE+D3", "revPBE+D3", "r²SCAN+D3", "HSE06+D3"], "note": "D3's coefficients change steeply with this crystal's size, which may have given it a false cell, energy, modulus or magnetic order."}, {"methods": ["LAK", "r²SCAN+D3", "r²SCAN+D4", "SCAN", "B3LYP", "HSE06", "HSEsol", "PBE0", "r²SCAN0", "r²SCANh"], "note": "Its formation energy is from antiferromagnetic δ-Mn (space group Im-3m, not its usual form), Si (space group Fd-3m) and O₂ molecules."}, {"methods": ["r²SCAN in our DFT code", "B3LYP", "HSE06", "HSEsol", "PBE0", "r²SCAN0", "r²SCANh"], "note": "Its relaxed structure has space group C2/c."}]}}